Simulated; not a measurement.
{"formula": "Ca2NBr", "space_group": "R-3m", "property": "phonon spectrum", "method": {"name": "harmonic phonons by finite displacements in r²SCAN", "program": "The DFT code for the forces and phonopy 4.13 for the interpolation, with our own scripts for the force constants and sums", "known_error": "In our tests of r²SCAN on insulators without moments, the highest optical frequency at Γ, without any longitudinal shift, was typically 1.3% from the measured one (91 crystals) and the entropy at 298 K 1.2% (62), with nine in ten within about 6 and 4%, but one soft polar mode was 30% too low."}, "notes": ["The force constants are from frozen waves at 8 distinct wavevectors, on a superlattice that is at least 14 Å across.", "The LO–TO splitting is from Born charges and ε∞ found by perturbation theory with r²SCAN.", "The optical frequencies at Γ are without the shift of the longitudinal modes.", "The sums over the modes are given whether or not the crystal survives to each temperature, and leave out anharmonicity and thermal expansion.", "An instability between the calculated wavevectors could be missed, as could a weak one to a uniform strain.", "The Debye temperature is that of a Debye spectrum with the same mean frequency, and can lie far from the usual one, which rests on the sound waves.", "The dispersion's lines are in the reciprocal axes of the conventional cell, and run from Γ up to the wave that doubles the primitive cell. A point with * is interpolated, which is least sure for the lowest branches, and can make a real mode imaginary. At ζ = 0 the longitudinal modes have their shift for that direction.", "Wavevectors q are in the reciprocal axes of the conventional cell.", "The remaining notes are on the crystal's structure and ground state.", "The gap in r²SCAN is typically 20 to 30% too narrow, by our tests."], "structure": {"cell": {"a": 3.701, "c": 20.581}, "sites": [["Ca", "6c", 0, 0, 0.2744], ["N", "3a", 0, 0, 0], ["Br", "3b", 0, 0, 0.5]], "relaxed_in": "r²SCAN", "starting_structure": "a calculated one from the Materials Project"}, "values": {"has_imaginary_modes": false, "highest_frequency_cm-1": 502, "optical_frequencies_at_gamma_cm-1": [98, 98, 151, 176, 176, 302, 302, 317, 418], "highest_longitudinal_frequency_at_gamma_cm-1": 501, "frequencies_at_zone_boundary_cm-1": {"q = (0, 0, 3/2)": [68, 68, 69, 69, 120, 131, 177, 177, 304, 304, 319, 502], "q = (1/2, 0, 1/2)": [93, 108, 131, 158, 187, 192, 195, 249, 292, 304, 323, 466], "q = (0, 1/2, 1)": [94, 103, 130, 156, 181, 184, 192, 249, 304, 311, 318, 460]}, "dispersion_cm-1": {"(ζ, 0, 0)": {"ζ = 0": [0, 0, 0, 98, 108, 151, 176, 176, 302, 317, 418, 482], "ζ = 3/8*": [89, 104, 128, 147, 158, 191, 204, 247, 279, 304, 342, 474], "ζ = 3/4": [78, 83, 111, 123, 143, 170, 186, 227, 272, 304, 404, 455], "ζ = 9/8*": [67, 70, 90, 96, 116, 138, 179, 197, 287, 304, 391, 473], "ζ = 3/2": [94, 103, 130, 156, 181, 184, 192, 249, 304, 311, 318, 460]}, "(ζ, ζ, 0)": {"ζ = 0": [0, 0, 0, 98, 108, 151, 176, 176, 302, 317, 418, 482], "ζ = 1/6*": [83, 92, 116, 136, 145, 184, 205, 224, 271, 312, 373, 476], "ζ = 1/4": [105, 107, 127, 160, 173, 192, 233, 243, 270, 317, 357, 448], "ζ = 1/3*": [106, 121, 122, 175, 182, 186, 250, 259, 263, 298, 405, 406], "ζ = 1/2": [94, 103, 130, 156, 181, 184, 192, 249, 304, 311, 318, 460]}, "(0, 0, ζ)": {"ζ = 0": [0, 0, 0, 98, 98, 176, 176, 183, 302, 302, 317, 501], "ζ = 3/8*": [19, 19, 35, 96, 96, 176, 176, 179, 303, 303, 317, 501], "ζ = 3/4*": [37, 37, 68, 90, 90, 167, 177, 177, 303, 303, 318, 501], "ζ = 9/8*": [53, 53, 81, 81, 98, 149, 177, 177, 304, 304, 319, 502], "ζ = 3/2": [68, 68, 69, 69, 120, 131, 177, 177, 304, 304, 319, 502]}}, "density_of_states": {"bin_width_cm-1": 40, "percent_of_modes": [0, 3, 19, 14, 18, 7, 11, 11, 5, 3, 2, 7, 1]}, "mean_frequency_cm-1": 219, "mean_frequency_by_element_cm-1": {"Ca": 205, "N": 359, "Br": 108}, "debye_temperature_of_the_mean_frequency_K": 421, "widest_gap_cm-1": 0, "zero_point_energy_meV_per_atom": 40.8, "vibrational_free_energy_meV_per_atom": {"50 K": 41, "100 K": 38, "200 K": 23, "298 K": -2, "600 K": -118, "1000 K": -331}, "vibrational_entropy_J_per_K_mol_atoms": {"50 K": 2.1, "100 K": 8.2, "200 K": 19.8, "298 K": 28.2, "600 K": 44.7, "1000 K": 57.2}, "isochoric_heat_capacity_J_per_K_mol_atoms": {"50 K": 5.1, "100 K": 12.8, "200 K": 19.9, "298 K": 22.4, "600 K": 24.2, "1000 K": 24.7}, "isochoric_specific_heat_at_298_K_J_per_g_K": 0.514, "mean_on_site_force_constant_N_per_m": {"Ca": 111, "N": 112, "Br": 59}, "rms_displacement_along_one_axis_at_298_K_Å": {"Ca": 0.085, "N": 0.087, "Br": 0.098}, "rms_displacement_along_one_axis_at_0_K_Å": {"Ca": 0.048, "N": 0.061, "Br": 0.046}, "rms_displacement_by_axis_at_298_K_Å": {"Ca": {"c": 0.085, "perpendicular to c": 0.085}, "N": {"c": 0.093, "perpendicular to c": 0.084}, "Br": {"c": 0.097, "perpendicular to c": 0.099}}}, "ground_state": {"method": "r²SCAN", "program": "dft", "energy_above_hull_meV_per_atom": 0, "magnetic_order": "none"}, "notes_on_the_results": {"notes": ["The zone's boundary is listed only where a wave doubles the cell. The softest mode there has 86% of its kinetic energy on Ca and 14% on N, and moves the atoms mostly perpendicular to c.", "The spectrum has no gap wider than 6 cm⁻¹."]}, "run_times": {"this_property": ["r²SCAN single point, 19 runs: from 10 s (4 atoms, 256 k-points) to 28 s (8 atoms, 128 k-points) on 4 vCPUs (AMD EPYC), summing to 5.9 min.", "r²SCAN single point, 15 runs (16 atoms, 64 k-points): 10 to 15 s each on 16 vCPUs (AMD EPYC), summing to 3.0 min.", "r²SCAN DFPT permittivity and Born charges with their ground state (4 atoms, 242 k-points, further k-points of its own for the field's response): 19 s on 4 vCPUs (AMD EPYC).", "phonopy, phonon spectrum and thermal properties from given force constants (4 atoms): 2 s on 4 vCPUs (AMD EPYC).", "phonopy, phonon density of states from given force constants (4 atoms): 3 s on 4 vCPUs (AMD EPYC).", "phonopy, phonon dispersion from given force constants (4 atoms): 2 s on 4 vCPUs (AMD EPYC).", "Together these used 74 vCPU-minutes."]}}